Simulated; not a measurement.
{"formula": "PtSi3As2", "space_group": "P1", "property": "relaxed structure and formation energy", "method": {"name": "r²SCAN", "program": "dft", "known_error": "On compounds other than oxides and halides in our tests, it missed measured formation enthalpies by 0.06 eV per atom and volumes by 1.6% on average. Its competing phases and elements may have used any of our builds. Put on one zero, their energies agreed within 0.13 meV per atom in nine of ten, but about one magnetic run in fifty ended in another state."}, "notes": ["A learned potential took the relaxation's first steps, and DFT finished it. No distortion of lower symmetry was looked for, except any that an order of spins or orbitals brings, so the crystal may be unstable against one.", "The values with spin–orbit coupling rest on a further run, with no atom moved. All the others leave it out.", "The hull is built from a list of measured and predicted phases of these elements, in the same method. Most of those were relaxed by a learned potential and then loosely by DFT, which in a few left the potential's cell as it was.", "In our tests the cohesive energies of 22 transition metals missed by 0.4 eV per atom on average, and a compound carries its elements' errors in proportion.", "A label such as Pt1 counts that element's sites, in the structure's order.", "The formation energy is relative to fcc Pt, diamond Si and black As (not its usual form).", "Our list of phases has no other structure of this formula, so none was compared."], "caution": "Some of these results are doubtful; see the notes after them.", "structure": {"cell": {"a": 4.981, "b": 5.672, "c": 8.334, "alpha": 91.86, "beta": 93.25, "gamma": 108.06}, "sites": [["Pt", "1a", 0, 0, 0], ["Pt", "1a", 0.1417, 0.277, 0.428], ["Si", "1a", 0.1945, 0.7468, 0.8361], ["Si", "1a", 0.3239, 0.0518, 0.2341], ["Si", "1a", 0.4845, 0.312, 0.6563], ["Si", "1a", 0.7251, 0.6182, 0.102], ["Si", "1a", 0.8125, 0.2491, 0.1872], ["Si", "1a", 0.8188, 0.9044, 0.5021], ["As", "1a", 0.3373, 0.4081, 0.9124], ["As", "1a", 0.4394, 0.6853, 0.3144], ["As", "1a", 0.6402, 0.9866, 0.7515], ["As", "1a", 0.9402, 0.5613, 0.5942]], "relaxed_in": "r²SCAN", "before_relaxation": {"source": "a calculated one from the Alexandria database", "space_group": "P1", "cell": {"a": 5.009, "b": 5.708, "c": 8.401, "alpha": 91.76, "beta": 93.28, "gamma": 107.97}, "sites": [["Pt", "1a", 0, 0, 0], ["Pt", "1a", 0.1422, 0.2757, 0.4277], ["Si", "1a", 0.1933, 0.7461, 0.8368], ["Si", "1a", 0.3253, 0.0525, 0.2337], ["Si", "1a", 0.4833, 0.3109, 0.6559], ["Si", "1a", 0.7282, 0.6173, 0.1027], ["Si", "1a", 0.8138, 0.2478, 0.1872], ["Si", "1a", 0.8184, 0.9029, 0.5011], ["As", "1a", 0.3384, 0.4066, 0.9133], ["As", "1a", 0.4381, 0.6832, 0.3133], ["As", "1a", 0.6415, 0.9845, 0.752], ["As", "1a", 0.9415, 0.5593, 0.5939]]}}, "values": {"formation_energy_eV_per_atom": -0.33, "energy_above_hull_meV_per_atom": 0, "cohesive_energy_eV_per_atom": 4.57, "band_gap_eV": 0.51, "gap_is_direct": false, "least_direct_gap_eV": 0.97, "density_g_per_cm3": 6.39, "volume_Å3_per_atom": 18.6, "magnetic_order": "none", "formation_energy_with_spin_orbit_eV_per_atom": -0.326, "band_gap_with_spin_orbit_eV": 0.51, "least_direct_gap_with_spin_orbit_eV": 0.96, "dimensions_of_bonding": 3, "is_polar": true, "nearest_neighbours_Å": {"Si–As": 2.34, "Pt–Si": 2.35, "Si–Si": 2.39}, "neighbours": {"Pt1 and Pt2": "4 Si at 2.35 to 2.49 Å and 2 As at 2.56 to 2.64 Å", "Si1, Si3 and Si6": "3 As at 2.34 to 2.40 Å and 1 Pt at 2.35 to 2.44 Å [SiAs₃, with angles of 94 to 116°]", "Si2": "1 Si at 2.40 Å, 2 Pt at 2.41 Å and 1 As at 2.43 Å [2 more As at 3.40 to 3.49 Å]", "Si4": "1 Pt at 2.39 Å, 1 Si at 2.39 Å and 2 As at 2.40 and 2.43 Å", "Si5": "2 Si at 2.39 and 2.40 Å and 2 Pt at 2.48 and 2.49 Å", "As1, As3 and As4": "3 Si at 2.34 to 2.40 Å and 1 Pt at 2.56 to 2.64 Å", "As2": "3 Si (1 at 2.38 and 2 at 2.43 Å) and 1 Pt at 2.58 Å"}, "shortest_distances_of_other_pairs_Å": {"Pt–Pt": 3.79}, "lowest_mixture_of_other_formulas": [{"formula": "PtSiAs", "space_group": "Pbca", "share_of_atoms": 0.5, "formation_energy_eV_per_atom": -0.556, "structure_is_by_analogy": true}, {"formula": "SiAs", "space_group": "Cmc2_1", "share_of_atoms": 0.333, "formation_energy_eV_per_atom": -0.124, "structure_is_by_analogy": true}, {"formula": "Si", "share_of_atoms": 0.167}], "energy_above_that_mixture_meV_per_atom": -10}, "notes_on_the_results": {"notes": ["With a gap as narrow as this crystal's, r²SCAN can put the wrong valley lowest, as it does in Ge.", "Through their 3 As, Si1, Si3 and Si6 each share corners with 6 Si (Si–As–Si 95 to 123°). Through its 1 As, Si2 shares corners with 2 Si (Si–As–Si 95 to 103°). Through its 2 As, Si4 shares corners with 4 Si (Si–As–Si 97 to 113°). That count leaves out Pt.", "The relaxed crystal is itself among the listed phases, one built by analogy with a form of PtSi₃P₂.", "No moments survive from a start with parallel spins.", "The band gap is indirect, from a point near k = (0.39, −0.62, 0.19) to Γ. The least direct gap lies at a point near k = (0.29, 0.06, −0.52). Here k is in the reciprocal axes of the conventional cell.", "At its size, the gap in r²SCAN is typically 20 to 40% too narrow, by our tests, and can be under half the real one."]}, "run_times": {"relaxation_and_ground_state": ["The learned potential PET-MAD, first guess at the structure, which DFT may not use (12 atoms): 14 s on 4 vCPUs (AMD EPYC).", "r²SCAN single point, 2 runs (12 atoms): 17 s (60 k-points) and 43 s (48 k-points, spin-polarised) on 4 vCPUs (AMD EPYC).", "r²SCAN single point, 2 runs (12 atoms, 192 k-points): 17 to 18 s each on 16 vCPUs (AMD EPYC).", "r²SCAN relaxation (12 atoms, 90 k-points, 7 steps): 22 s on 16 vCPUs (AMD EPYC).", "r²SCAN single point with band energies, 5 runs (12 atoms, 120 k-points): from 10 s (bands at 15 k-points) to 28 s (bands at 322 k-points) on 16 vCPUs (AMD EPYC), summing to 79 s.", "r²SCAN+SOC single point with band energies (12 atoms, 60 k-points, bands at 14 k-points): 28 s on 16 vCPUs (AMD EPYC).", "Together these used 49 vCPU-minutes."]}}